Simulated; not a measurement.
{"material": "amorphous SiO₂/largely crystalline HfO₂ with an oxide layer of Ce, at 3.6×10¹⁴ cations/cm²", "family": "thinner and thicker dipole layers between amorphous silica and largely crystalline hafnia", "design": {"dopant": "Ce", "codopant": null, "share": 50, "cations": 4}, "added_cations_1e14_per_cm2": {"Ce": 3.63}, "method": "Learned potentials made this structure. NEP89 quenched the two films, and PET-MAD relaxed them, and then, with every mass set to 25 u, melted the middle of the stack at 5000 K, held it at 3200 K for 4.5 ps, cooled it to 1400 K in 9 ps and then to 100 K, and relaxed it. r²SCAN at 500 eV (PAW, Γ point, dipole correction) then relaxed it for up to 12 steps, towards 0.12 eV/Å. Atoms tagged 0 stayed where the potentials put them, and those tagged 2 moved as one body. The undoped stacks' and crystalline oxides' values were calculated beforehand in the DFT code, with the same PAW files. A threshold shift is the vacuum step of a blank, which is the same stack with a layer of HfO₂, less this stack's. The blank's layer has as many cations as this one. What HSE06 adds to the blank is taken from a blank with eight. No cell was tested for whether bonds still join the silica to the hafnia.", "check_against_measurements": "At this dose the method failed its check. With La, Al and Y, mean shifts from the blank were 0.165 V off, where predicting no shift gives 0.166, though the three came out in the measured order. From the stack with no layer, which wasn't the check's zero, they were 0.05 V off. The measured values were interpolated or scaled from other doses, and the other elements and quantities are unchecked at this one. No measured shift was compared for Ce.", "limits": "There is no silicon channel, gate metal or fixed charge, and the layer was put at the interface by hand. The potentials have no explicit long-range electrostatics. PET-MAD's energies favour large dipoles more than r²SCAN's do, so it probably exaggerates differences between layers. The slab's free faces can set its gap. The melt's height is fixed by an assumed volume for each oxide, which the added thickness mostly repeats.", "note": "This is one small glass. Its step scatters from glass to glass by 0.6 to 1.2 V, depending on the layer, so only the mean of many is a prediction. A state's shares are as the DFT code divides it among the atoms, and another division would give other shares.", "zero_of_the_shifts": "The blank only adds HfO₂ to HfO₂, which should shift nothing, yet its vacuum step lies 0.21 ± 0.05 V from that of the stack with no layer, for an unknown cause. So the zero of these shifts is unsure by about that much, and those from the blank were mostly more negative than the measured ones.", "threshold_shift_of_all_cells_V": {"mean": -0.343, "standard_error": 0.061, "cells": 125, "mean_from_the_stack_with_no_layer": -0.133}, "r2SCAN": {"vacuum_step_hafnia_less_silica_eV": 0.726, "slab_gap_eV": 0.926, "highest_filled_state_shares": {"O": 0.95, "Si": 0.0, "Hf": 0.04, "Ce": 0.01}, "lowest_empty_state_shares": {"O": 0.03, "Si": 0.0, "Hf": 0.0, "Ce": 0.97}, "threshold_shift_V": -1.419, "largest_force_left_eV_per_angstrom": 0.115, "dopants": {"Ce": {"effective_coordination_number": 5.26, "oxygen_bond_angstrom": 2.245, "share_of_its_oxygens_on_Si": 0.45, "share_of_its_oxygens_on_Hf": 0.68}}, "Si_O_Si_bridges": 41, "oxygens_on_one_Si": 13, "O_O_bonds": 0}, "structure_from_the_learned_potentials": {"cell_angstrom": [10.5, 10.5, 28.0], "elements": "O Si O O Si O O O O O O O Si Si O O Si Si O O Si O O O O O O Si Si O Si Si O Si Si Si O Si O O O Si Si O O O O O Si Si O O Si Si O O O O O O Si O O O O Si O O O O Si O O O O Hf O O Hf O O O O O O O Hf O O O O O O Hf O O O O Hf O O O Hf Hf O O Hf Hf O O O O O O O O Hf O Hf O Hf Hf O Hf O Hf O Hf O Hf Hf O Hf O O Hf O Hf Hf O O Hf O Hf O O Ce Ce O Ce O Ce O O O O", "tags": "111010100010011100000100100111111011000101011111000100100001010010110010122222112211112221212122112212111122211111121222122221212111212122211211111111111111", "positions_angstrom": [[3.608, 5.338, 10.32], [4.937, 7.616, 18.011], [1.414, 5.554, 11.611], [10.174, 3.996, 5.219], [8.112, 4.654, 12.99], [6.128, 1.006, 5.697], [9.57, 4.498, 12.271], [4.032, 7.667, 8.32], [0.287, 7.834, 7.535], [8.171, 8.088, 7.885], [7.023, 1.566, 10.346], [9.475, 1.37, 5.61], [5.433, 10.312, 6.591], [3.806, 3.916, 9.555], [9.896, 8.943, 9.832], [8.312, 9.901, 14.022], [9.619, 8.668, 8.285], [2.504, 10.096, 6.853], [2.319, 4.42, 5.598], [2.261, 8.677, 6.051], [0.765, 8.012, 5.991], [6.898, 6.753, 9.952], [1.303, 0.606, 6.48], [10.314, 9.224, 5.38], [7.394, 6.107, 12.594], [5.412, 8.695, 6.274], [7.575, 3.194, 5.521], [2.756, 6.363, 11.216], [4.467, 8.034, 13.005], [5.413, 3.596, 9.994], [6.918, 7.229, 11.496], [9.855, 9.399, 13.962], [10.325, 4.314, 9.809], [4.936, 7.294, 7.016], [6.121, 2.799, 11.238], [10.408, 5.242, 11.146], [6.409, 2.52, 7.823], [6.594, 1.3, 8.885], [6.242, 6.45, 7.463], [3.013, 2.636, 10.121], [8.523, 5.543, 8.443], [9.542, 8.268, 11.25], [10.264, 0.127, 6.264], [6.69, 9.77, 16.716], [10.368, 8.949, 12.438], [3.428, 6.734, 12.677], [7.146, 3.59, 12.159], [5.46, 7.85, 11.724], [9.132, 2.937, 5.928], [0.816, 5.0, 5.851], [6.099, 10.469, 8.074], [2.507, 7.747, 10.376], [6.217, 2.586, 6.198], [9.75, 4.507, 8.317], [4.252, 4.073, 15.308], [9.269, 3.171, 7.532], [0.504, 5.069, 7.449], [4.152, 6.164, 6.14], [0.719, 6.55, 5.287], [4.146, 9.832, 10.303], [3.755, 4.588, 6.37], [9.697, 8.051, 14.867], [2.544, 9.824, 8.445], [3.454, 4.271, 7.934], [7.97, 8.461, 11.566], [7.463, 6.754, 8.456], [5.092, 1.926, 12.072], [0.504, 10.382, 14.5], [3.888, 0.28, 6.45], [4.923, 3.544, 5.872], [3.369, 8.749, 9.39], [9.679, 10.195, 7.727], [5.38, 7.827, 14.308], [2.682, 2.359, 20.761], [10.456, 2.35, 20.956], [4.086, 7.6, 21.251], [2.714, 0.602, 22.712], [7.966, 0.602, 22.712], [2.471, 9.906, 14.861], [8.217, 6.931, 16.729], [10.45, 5.847, 20.96], [7.96, 4.101, 22.727], [3.925, 4.059, 19.152], [4.961, 6.381, 16.966], [1.611, 3.928, 14.685], [3.766, 2.452, 17.226], [9.333, 4.097, 21.251], [2.71, 4.099, 22.721], [0.275, 0.596, 22.771], [1.17, 3.885, 19.057], [2.674, 5.845, 20.764], [10.19, 5.682, 17.817], [7.923, 5.845, 20.766], [8.195, 5.872, 18.617], [7.933, 2.361, 20.765], [10.457, 9.345, 20.952], [3.843, 0.592, 19.032], [3.738, 7.436, 19.147], [1.424, 2.35, 22.343], [7.963, 7.598, 22.716], [1.594, 9.84, 16.787], [5.522, 7.605, 22.781], [2.941, 2.512, 15.313], [10.457, 0.68, 17.38], [1.287, 0.639, 18.902], [8.923, 4.037, 19.217], [4.086, 4.101, 21.251], [6.675, 2.353, 22.348], [5.203, 9.35, 20.959], [4.285, 9.052, 17.462], [9.125, 0.667, 19.045], [1.259, 7.71, 18.328], [9.054, 7.714, 19.147], [1.309, 2.202, 16.651], [9.174, 2.309, 17.016], [0.272, 7.598, 22.776], [4.92, 4.247, 17.374], [5.526, 0.601, 22.773], [9.338, 7.596, 21.248], [5.519, 4.101, 22.78], [7.806, 9.426, 18.589], [4.092, 0.603, 21.247], [2.711, 7.598, 22.718], [6.67, 5.85, 22.351], [5.207, 2.354, 20.958], [7.772, 2.439, 18.53], [5.199, 5.853, 20.965], [2.518, 9.361, 18.559], [2.68, 9.349, 20.763], [1.782, 5.726, 18.818], [10.226, 7.53, 16.852], [3.916, 0.569, 15.636], [1.423, 9.346, 22.343], [9.341, 9.464, 17.131], [7.932, 9.348, 20.764], [2.391, 2.4, 18.705], [0.269, 4.097, 22.777], [9.343, 0.598, 21.246], [6.673, 9.35, 22.345], [2.596, 7.946, 15.093], [6.623, 0.594, 18.881], [1.419, 5.845, 22.347], [6.411, 7.797, 18.683], [5.16, 0.668, 17.396], [8.445, 4.407, 14.531], [3.581, 9.403, 13.036], [7.338, 8.396, 15.253], [10.292, 4.124, 15.922], [2.676, 5.193, 17.167], [2.832, 5.908, 15.123], [2.589, 1.356, 13.577], [3.291, 0.894, 11.647], [6.713, 4.578, 18.221], [6.196, 2.426, 17.178], [9.752, 6.699, 10.923], [0.634, 6.11, 15.586]]}, "structure_after_r2SCAN": {"cell_angstrom": [10.5, 10.5, 28.0], "elements": "O Si O O Si O O O O O O O Si Si O O Si Si O O Si O O O O O O Si Si O Si Si O Si Si Si O Si O O O Si Si O O O O O Si Si O O Si Si O O O O O O Si O O O O Si O O O O Si O O O O Hf O O Hf O O O O O O O Hf O O O O O O Hf O O O O Hf O O O Hf Hf O O Hf Hf O O O O O O O O Hf O Hf O Hf Hf O Hf O Hf O Hf O Hf Hf O Hf O O Hf O Hf Hf O O Hf O Hf O O Ce Ce O Ce O Ce O O O O", "tags": "111010100010011100000100100111111011000101011111000100100001010010110010122222112211112221212122112212111122211111121222122221212111212122211211111111111111", "positions_angstrom": [[3.495, 5.273, 10.312], [4.281, 7.555, 17.734], [1.302, 5.526, 11.634], [10.174, 3.996, 5.219], [7.918, 4.644, 12.958], [6.128, 1.006, 5.697], [9.387, 4.521, 12.25], [4.032, 7.667, 8.32], [0.287, 7.834, 7.535], [8.171, 8.088, 7.885], [6.964, 1.551, 10.362], [9.475, 1.37, 5.61], [5.433, 10.312, 6.591], [3.736, 3.865, 9.537], [9.853, 8.95, 9.83], [7.986, 10.069, 13.828], [9.619, 8.668, 8.285], [2.504, 10.096, 6.853], [2.319, 4.42, 5.598], [2.261, 8.677, 6.051], [0.765, 8.012, 5.991], [6.821, 6.762, 9.922], [1.303, 0.606, 6.48], [10.314, 9.224, 5.38], [7.213, 6.091, 12.542], [5.412, 8.695, 6.274], [7.575, 3.194, 5.521], [2.636, 6.321, 11.163], [4.244, 8.04, 12.952], [5.324, 3.536, 9.98], [6.778, 7.234, 11.47], [9.502, 9.538, 13.831], [10.281, 4.302, 9.82], [4.936, 7.294, 7.016], [5.995, 2.73, 11.241], [10.288, 5.236, 11.163], [6.409, 2.52, 7.823], [6.594, 1.3, 8.885], [6.242, 6.45, 7.463], [2.926, 2.57, 10.017], [8.523, 5.543, 8.443], [9.437, 8.272, 11.231], [10.264, 0.127, 6.264], [6.135, 9.86, 16.562], [10.21, 9.053, 12.392], [3.297, 6.7, 12.607], [6.996, 3.563, 12.132], [5.332, 7.867, 11.728], [9.132, 2.937, 5.928], [0.816, 5.0, 5.851], [6.099, 10.469, 8.074], [2.416, 7.7, 10.3], [6.217, 2.586, 6.198], [9.75, 4.507, 8.317], [3.704, 3.966, 15.121], [9.269, 3.171, 7.532], [0.504, 5.069, 7.449], [4.152, 6.164, 6.14], [0.719, 6.55, 5.287], [4.135, 9.775, 10.283], [3.755, 4.588, 6.37], [9.34, 8.166, 14.69], [2.544, 9.824, 8.445], [3.454, 4.271, 7.934], [7.862, 8.437, 11.536], [7.463, 6.754, 8.456], [4.955, 1.846, 12.036], [0.103, 10.542, 14.432], [3.888, 0.28, 6.45], [4.923, 3.544, 5.872], [3.34, 8.716, 9.382], [9.679, 10.195, 7.727], [5.09, 7.894, 14.287], [2.001, 2.277, 20.57], [9.775, 2.269, 20.765], [3.405, 7.519, 21.06], [2.033, 0.52, 22.521], [7.284, 0.521, 22.521], [2.011, 9.808, 14.739], [7.751, 6.935, 16.478], [9.768, 5.766, 20.769], [7.278, 4.02, 22.536], [3.137, 4.089, 18.946], [4.055, 6.331, 16.691], [1.037, 3.81, 14.51], [3.198, 2.371, 17.079], [8.652, 4.016, 21.06], [2.029, 4.018, 22.531], [-0.406, 0.514, 22.58], [0.431, 3.706, 18.772], [1.992, 5.763, 20.573], [9.619, 5.626, 17.632], [7.242, 5.763, 20.575], [7.537, 5.862, 18.378], [7.251, 2.279, 20.575], [9.775, 9.264, 20.761], [3.186, 0.51, 18.857], [3.175, 7.399, 18.957], [0.742, 2.268, 22.152], [7.281, 7.517, 22.526], [0.964, 9.566, 16.589], [4.84, 7.523, 22.59], [2.387, 2.443, 15.139], [9.877, 0.552, 17.138], [0.654, 0.489, 18.678], [8.171, 3.974, 18.961], [3.405, 4.02, 21.06], [5.993, 2.272, 22.157], [4.521, 9.268, 20.768], [3.671, 9.018, 17.241], [8.495, 0.566, 18.829], [0.703, 7.545, 18.214], [8.406, 7.668, 18.962], [0.776, 2.044, 16.481], [8.637, 2.173, 16.825], [-0.41, 7.517, 22.585], [4.248, 4.222, 17.188], [4.844, 0.52, 22.583], [8.656, 7.515, 21.057], [4.838, 4.02, 22.589], [7.173, 9.346, 18.418], [3.41, 0.522, 21.056], [2.029, 7.516, 22.528], [5.988, 5.769, 22.16], [4.526, 2.272, 20.767], [7.257, 2.257, 18.376], [4.518, 5.771, 20.774], [1.917, 9.23, 18.397], [1.999, 9.267, 20.572], [1.179, 5.516, 18.636], [9.761, 7.49, 16.675], [3.36, 0.511, 15.505], [0.741, 9.264, 22.152], [8.712, 9.377, 16.913], [7.251, 9.267, 20.573], [1.75, 2.267, 18.508], [-0.413, 4.015, 22.586], [8.662, 0.516, 21.055], [5.991, 9.268, 22.154], [2.189, 7.88, 14.815], [5.966, 0.477, 18.801], [0.737, 5.764, 22.156], [5.8, 7.707, 18.302], [4.579, 0.646, 17.299], [8.152, 4.371, 14.499], [3.308, 9.38, 12.919], [7.008, 8.557, 15.134], [9.872, 4.036, 15.968], [1.9, 4.922, 16.89], [2.244, 5.818, 14.909], [2.242, 1.338, 13.345], [3.135, 0.84, 11.555], [5.938, 4.862, 17.913], [5.636, 2.424, 17.158], [9.693, 6.713, 10.899], [0.115, 6.104, 15.38]]}, "run_times": ["melt and quench of 2 cells with the learned potential PET-MAD, 64 runs (156 atoms): 2,606 to 5,207 s each on 4 vCPUs (AMD EPYC, Intel Xeon).", "r²SCAN relaxation, 128 runs (156 atoms): 310 to 4,120 s each on 16 vCPUs (AMD EPYC, Intel Xeon).", "HSE06 single point, 4 runs (156 atoms): 414 to 1,351 s each on 16 vCPUs (AMD EPYC)."]}